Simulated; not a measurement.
{"material": "amorphous Ta₀.₆Hf₀.₄O₂.₃ on GaAs", "family": "amorphous insulators on silicon, germanium and other cubic channels", "design": {"channel": "GaAs", "host": "Ta", "guest": "Hf", "share": 0.4, "nitrogen": 0}, "what": "one periodic stack of amorphous Ta₀.₆Hf₀.₄O₂.₃ and GaAs(001), with two interfaces", "formula": "Ga48Hf15Ta22As40O97", "method": "A stack is periodic, with two abrupt interfaces on GaAs(001), and has no native oxide, interlayer, hydrogen or fixed charge. Both of the channel's faces end in Ga. The insulator has just enough extra anions to take the electrons of the faces' cut bonds. The insulator was melted and quenched between the faces by the learned potential PET-MAD, with every mass set to 25 u, under restraints that keep the channel whole, its back bonds free of anions, the anions apart and the film unpolarised. Then r²SCAN relaxed it for up to about eight steps at one k-point, with the channel's inner planes held, and lined up the two sides by the potentials at their atoms. The insulator's edges are medians over 6 cells of the glass alone, which PET-MAD quenched and r²SCAN relaxed. They are from PBE0 with 1/ε∞ of exact exchange, in one snapshot of PET-MAD's zero-point and 300 K vibrations. The channel's edges are HSE06's at r²SCAN's lattice, with the valence edge raised as spin–orbit coupling raises r²SCAN's. The code is our DFT code, but for the channel's lattice and spin–orbit shift and the glass's ε∞, which are VASP's.", "check_against_measurements": {"summary": "This method failed its check, against internal photoemission from one group on 12 channels and photoemission from seven groups on silicon. Between channels, a change in the insulator's conduction edge over the channel's valence edge was 0.68 eV off (root mean square), where 0.5 was allowed and predicting no change gives 0.70. A change of insulator was 0.69 eV off for electrons, against 0.64, and 0.87 for holes, against 0.92. Without silica, both were about twice as far off as predicting no change. Against internal photoemission, the conduction edges of insulators other than silica lay 0.5 eV too low on silicon, on average, and 0.5 eV too high on germanium. Barriers for holes were 0.7 eV too high on average, and Al₂O₃'s and HfO₂'s on silicon 0.9 to 2.3 eV too high. Nine of the alloy channels weren't compared, SiGe among them. The channel's gap, which the barrier for electrons subtracts, is unchecked, as are the density, the permittivity and the bonds.", "properties": {}}, "caveats": ["The potential feels no long-range field, and it sets where the ions near the interface end up, and so the interface's dipole. Melting eight pairs again in r²SCAN moved their mean barriers by up to 0.7 eV, and the standard errors leave that out.", "A stack has a gap if r²SCAN gives it over 0.3 eV at its one k-point. The others are averaged in, and the mean is unsound if they are the majority.", "By our own rule, a cell is partly crystallised if its cations' strongest Bragg peak is over half a perfect crystal's. Glassy ones have 0.15 to 0.4 of it, and some lie between.", "The hybrid's gaps of these glasses can miss those of real films by about 2 eV either way. Silica's is 9.9 eV against a measured 8.9 (Afanas'ev and Stesmans, 2000)."], "this_stack": {"electron_barrier_ev": 1.021, "hole_barrier_ev": 3.375, "r2scan_gap_at_one_k_point_ev": 1.592}, "mean_of_all_stacks": {"electron_barrier_ev": 1.316, "hole_barrier_ev": 3.085, "percent_with_a_gap": 100.0}, "partly_crystallised": false, "strongest_bragg_peak_of_the_cations": 0.381, "mean_atom_of_the_channel_faces": {"bonds_to_insulator_anions": 2.125, "bonds_to_insulator_cations": 0.188, "bonds_along_the_face": 0.0, "share_with_under_four_bonds": 0.0}, "largest_force_left_ev_angstrom": 0.085, "quench_ps": 13.8, "structure_from_learned_potential": {"lattice_angstrom": [[11.336, 0.0, 0.0], [0.0, 11.336, 0.0], [0.0, 0.0, 30.929]], "sites_fractional": [["Ga", 0.028, 0.0392, 0.4599], ["Ga", 0.2491, 0.2508, 0.4565], ["Ga", 0.0154, 0.5281, 0.4506], ["Ga", 0.2524, 0.7507, 0.4484], ["Ga", 0.5356, 0.0486, 0.4628], ["Ga", 0.7355, 0.265, 0.4723], ["Ga", 0.4379, 0.4736, 0.4653], ["Ga", 0.7571, 0.7381, 0.4543], ["As", 0.1207, 0.3735, 0.4116], ["As", 0.3847, 0.1324, 0.4126], ["As", 0.1264, 0.8912, 0.4122], ["As", 0.3797, 0.6209, 0.4096], ["As", 0.6153, 0.3855, 0.4211], ["As", 0.8718, 0.1409, 0.4196], ["As", 0.6249, 0.8795, 0.4184], ["As", 0.878, 0.6294, 0.4049], ["Ga", 0.996, 0.2487, 0.3674], ["Ga", 0.2578, 0.0078, 0.3667], ["Ga", 0.0067, 0.7596, 0.3649], ["Ga", 0.2481, 0.4992, 0.3661], ["Ga", 0.5061, 0.2577, 0.3681], ["Ga", 0.7537, 0.0019, 0.3708], ["Ga", 0.5068, 0.7543, 0.3677], ["Ga", 0.7433, 0.4971, 0.3677], ["As", 0.125, 0.125, 0.3207], ["As", 0.375, 0.375, 0.3207], ["As", 0.125, 0.625, 0.3207], ["As", 0.375, 0.875, 0.3207], ["As", 0.625, 0.125, 0.3207], ["As", 0.875, 0.375, 0.3207], ["As", 0.625, 0.625, 0.3207], ["As", 0.875, 0.875, 0.3207], ["Ga", 0.0, 0.0, 0.2749], ["Ga", 0.25, 0.25, 0.2749], ["Ga", 0.0, 0.5, 0.2749], ["Ga", 0.25, 0.75, 0.2749], ["Ga", 0.5, 0.0, 0.2749], ["Ga", 0.75, 0.25, 0.2749], ["Ga", 0.5, 0.5, 0.2749], ["Ga", 0.75, 0.75, 0.2749], ["As", 0.125, 0.375, 0.2291], ["As", 0.375, 0.125, 0.2291], ["As", 0.125, 0.875, 0.2291], ["As", 0.375, 0.625, 0.2291], ["As", 0.625, 0.375, 0.2291], ["As", 0.875, 0.125, 0.2291], ["As", 0.625, 0.875, 0.2291], ["As", 0.875, 0.625, 0.2291], ["Ga", 0.0, 0.25, 0.1833], ["Ga", 0.25, 0.0, 0.1833], ["Ga", 0.0, 0.75, 0.1833], ["Ga", 0.25, 0.5, 0.1833], ["Ga", 0.5, 0.25, 0.1833], ["Ga", 0.75, 0.0, 0.1833], ["Ga", 0.5, 0.75, 0.1833], ["Ga", 0.75, 0.5, 0.1833], ["As", 0.125, 0.125, 0.1374], ["As", 0.375, 0.375, 0.1374], ["As", 0.125, 0.625, 0.1374], ["As", 0.375, 0.875, 0.1374], ["As", 0.625, 0.125, 0.1374], ["As", 0.875, 0.375, 0.1374], ["As", 0.625, 0.625, 0.1374], ["As", 0.875, 0.875, 0.1374], ["Ga", 0.9975, 0.0022, 0.0924], ["Ga", 0.2537, 0.2546, 0.0896], ["Ga", 0.0022, 0.4971, 0.0907], ["Ga", 0.2486, 0.7532, 0.0932], ["Ga", 0.502, 0.0038, 0.0889], ["Ga", 0.7493, 0.2467, 0.089], ["Ga", 0.502, 0.4975, 0.091], ["Ga", 0.7503, 0.7488, 0.091], ["As", 0.13, 0.3797, 0.0428], ["As", 0.379, 0.1333, 0.0429], ["As", 0.1298, 0.8858, 0.0496], ["As", 0.3747, 0.6284, 0.0481], ["As", 0.6248, 0.375, 0.0423], ["As", 0.8762, 0.1169, 0.0425], ["As", 0.6359, 0.8769, 0.0423], ["As", 0.8754, 0.6231, 0.0456], ["Ga", 0.0097, 0.2383, 0.9993], ["Ga", 0.2424, 0.0143, 0.9997], ["Ga", 0.0094, 0.7558, 0.0081], ["Ga", 0.2244, 0.5437, 0.002], ["Ga", 0.5063, 0.2499, 0.9941], ["Ga", 0.7905, 0.965, 0.9935], ["Ga", 0.4788, 0.773, 0.0057], ["Ga", 0.7768, 0.4735, 1.0], ["Ta", 0.5265, 0.3358, 0.7026], ["Ta", 0.9446, 0.6, 0.6274], ["Hf", 0.866, 0.4709, 0.8147], ["O", 0.1819, 0.1081, 0.6662], ["O", 0.7481, 0.2128, 0.5895], ["O", 0.0839, 0.2985, 0.5551], ["O", 0.5642, 0.3304, 0.6424], ["O", 0.5607, 0.6008, 0.8659], ["O", 0.8167, 0.908, 0.5877], ["O", 0.3712, 0.5489, 0.7949], ["O", 0.0307, 0.5127, 0.9254], ["O", 0.0772, 0.923, 0.8008], ["O", 0.9395, 0.9771, 0.6663], ["Hf", 0.1254, 0.1236, 0.9139], ["Hf", 0.9903, 0.7512, 0.8154], ["Hf", 0.8935, 0.0576, 0.8311], ["Ta", 0.2015, 0.539, 0.803], ["O", 0.0589, 0.777, 0.5587], ["O", 0.4805, 0.5706, 0.5113], ["O", 0.225, 0.276, 0.9033], ["O", 0.1736, 0.3871, 0.7841], ["O", 0.2176, 0.9782, 0.5701], ["Ta", 0.9576, 0.9198, 0.728], ["O", 0.8692, 0.8771, 0.84], ["Ta", 0.2201, 0.0075, 0.8038], ["O", 0.4956, 0.9594, 0.9013], ["O", 0.7328, 0.6096, 0.4913], ["O", 0.6887, 0.1668, 0.7741], ["Ta", 0.3102, 0.0733, 0.7004], ["O", 0.2181, 0.5291, 0.8632], ["O", 0.2514, 0.3997, 0.627], ["O", 0.3253, 0.3677, 0.4894], ["O", 0.8805, 0.7426, 0.651], ["O", 0.596, 0.165, 0.9566], ["Hf", 0.8843, 0.8652, 0.9067], ["Ta", 0.6275, 0.1757, 0.6274], ["O", 0.9316, 0.7739, 0.7575], ["O", 0.1446, 0.1403, 0.4841], ["O", 0.6426, 0.1443, 0.4889], ["O", 0.528, 0.3471, 0.777], ["O", 0.3104, 0.7391, 0.669], ["Ta", 0.7712, 0.8717, 0.6467], ["O", 0.0407, 0.0741, 0.7283], ["O", 0.237, 0.1394, 0.7634], ["O", 0.2497, 0.9976, 0.9362], ["O", 0.0041, 0.1291, 0.6025], ["Ta", 0.5193, 0.4976, 0.8143], ["O", 0.4132, 0.7471, 0.7479], ["O", 0.3016, 0.9381, 0.7433], ["O", 0.2035, 0.0838, 0.8543], ["O", 0.0185, 0.7471, 0.887], ["Hf", 0.1566, 0.6572, 0.5268], ["Ta", 0.3342, 0.3937, 0.9095], ["O", 0.7823, 0.8895, 0.7091], ["O", 0.4355, 0.6262, 0.6176], ["O", 0.2721, 0.5238, 0.9439], ["O", 0.2722, 0.7684, 0.5064], ["O", 0.529, 0.1737, 0.857], ["O", 0.7367, 0.766, 0.8962], ["O", 0.9916, 0.9989, 0.5207], ["O", 0.0442, 0.2881, 0.7028], ["O", 0.6238, 0.6023, 0.789], ["Ta", 0.0013, 0.1423, 0.6671], ["O", 0.8944, 0.5071, 0.6753], ["O", 0.8436, 0.179, 0.7021], ["O", 0.8264, 0.6421, 0.8286], ["O", 0.9079, 0.3794, 0.8643], ["O", 0.9113, 0.8508, 0.9733], ["O", 0.6161, 0.8007, 0.6468], ["Ta", 0.6731, 0.7043, 0.8454], ["Ta", 0.6299, 0.2483, 0.8192], ["O", 0.694, 0.4017, 0.8304], ["O", 0.1292, 0.6726, 0.9781], ["O", 0.2146, 0.5864, 0.7182], ["Ta", 0.4476, 0.8097, 0.6398], ["O", 0.1386, 0.63, 0.4623], ["O", 0.4352, 0.9969, 0.5036], ["O", 0.478, 0.7488, 0.9471], ["O", 0.2912, 0.186, 0.5559], ["O", 0.8548, 0.0099, 0.7685], ["Hf", 0.2892, 0.5439, 0.6576], ["O", 0.1803, 0.7142, 0.7885], ["O", 0.5915, 0.8306, 0.8172], ["O", 0.3922, 0.2141, 0.7032], ["O", 0.5541, 0.9766, 0.744], ["O", 0.1093, 0.8372, 0.7116], ["O", 0.9154, 0.292, 0.6434], ["Ta", 0.5032, 0.5337, 0.5685], ["O", 0.7763, 0.4827, 0.9396], ["O", 0.4401, 0.4063, 0.863], ["Hf", 0.0865, 0.2443, 0.763], ["O", 0.9953, 0.2467, 0.9339], ["O", 0.6662, 0.52, 0.571], ["Hf", 0.3832, 0.0256, 0.5605], ["Hf", 0.7121, 0.0579, 0.7234], ["O", 0.9059, 0.4639, 0.5891], ["Ta", 0.86, 0.3571, 0.7017], ["O", 0.9101, 0.3797, 0.7611], ["Hf", 0.2596, 0.3641, 0.5642], ["Ta", 0.4706, 0.8748, 0.7783], ["Ta", 0.2396, 0.7493, 0.7286], ["Hf", 0.9105, 0.289, 0.5786], ["O", 0.3627, 0.9294, 0.8213], ["O", 0.4322, 0.859, 0.5857], ["O", 0.9819, 0.0218, 0.8909], ["O", 0.422, 0.3386, 0.9546], ["O", 0.4007, 0.9621, 0.6656], ["Ta", 0.8161, 0.5348, 0.5345], ["O", 0.443, 0.3874, 0.5704], ["O", 0.4229, 0.4619, 0.693], ["O", 0.8153, 0.3553, 0.5188], ["O", 0.5082, 0.1067, 0.5978], ["O", 0.7588, 0.9859, 0.9341], ["O", 0.2719, 0.7691, 0.8976], ["O", 0.1239, 0.1242, 0.9814], ["Hf", 0.1508, 0.6445, 0.912], ["Ta", 0.9212, 0.8545, 0.5447], ["O", 0.6031, 0.1748, 0.6931], ["O", 0.1036, 0.6016, 0.6323], ["O", 0.0259, 0.5666, 0.811], ["Ta", 0.3761, 0.8696, 0.9273], ["O", 0.0031, 0.181, 0.8126], ["O", 0.6978, 0.384, 0.7105], ["Ta", 0.9177, 0.4006, 0.9254], ["O", 0.8632, 0.6709, 0.5705], ["O", 0.2519, 0.5389, 0.555], ["O", 0.7047, 0.0304, 0.6513], ["O", 0.9765, 0.5459, 0.5093], ["O", 0.8988, 0.3649, 0.9901], ["O", 0.3646, 0.8912, 0.9908], ["Hf", 0.1244, 0.1109, 0.5515], ["O", 0.8538, 0.8168, 0.4932], ["O", 0.7501, 0.1405, 0.8567], ["Hf", 0.6217, 0.0794, 0.9048]]}, "structure_after_r2scan": {"lattice_angstrom": [[11.336, 0.0, 0.0], [0.0, 11.336, 0.0], [0.0, 0.0, 30.929]], "sites_fractional": [["Ga", 0.0241, 0.0348, 0.4584], ["Ga", 0.2463, 0.2438, 0.4559], ["Ga", 0.0107, 0.5205, 0.4498], ["Ga", 0.2473, 0.7445, 0.4489], ["Ga", 0.5319, 0.0394, 0.4623], ["Ga", 0.7323, 0.2555, 0.4713], ["Ga", 0.4324, 0.4668, 0.4658], ["Ga", 0.7508, 0.7269, 0.454], ["As", 0.1197, 0.369, 0.4113], ["As", 0.3835, 0.1276, 0.4126], ["As", 0.1245, 0.8872, 0.4125], ["As", 0.3778, 0.6173, 0.4105], ["As", 0.6118, 0.3815, 0.4218], ["As", 0.8693, 0.1376, 0.4187], ["As", 0.6227, 0.8733, 0.4184], ["As", 0.875, 0.6244, 0.4044], ["Ga", 0.9944, 0.2464, 0.3668], ["Ga", 0.2557, 0.0052, 0.3666], ["Ga", 0.0045, 0.7569, 0.3651], ["Ga", 0.2467, 0.4975, 0.3661], ["Ga", 0.5045, 0.2554, 0.3682], ["Ga", 0.751, 0.9983, 0.3705], ["Ga", 0.5041, 0.7513, 0.3677], ["Ga", 0.7394, 0.4929, 0.3676], ["As", 0.125, 0.125, 0.3207], ["As", 0.375, 0.375, 0.3207], ["As", 0.125, 0.625, 0.3207], ["As", 0.375, 0.875, 0.3207], ["As", 0.625, 0.125, 0.3207], ["As", 0.875, 0.375, 0.3207], ["As", 0.625, 0.625, 0.3207], ["As", 0.875, 0.875, 0.3207], ["Ga", 0.0, 0.0, 0.2749], ["Ga", 0.25, 0.25, 0.2749], ["Ga", 0.0, 0.5, 0.2749], ["Ga", 0.25, 0.75, 0.2749], ["Ga", 0.5, 0.0, 0.2749], ["Ga", 0.75, 0.25, 0.2749], ["Ga", 0.5, 0.5, 0.2749], ["Ga", 0.75, 0.75, 0.2749], ["As", 0.125, 0.375, 0.2291], ["As", 0.375, 0.125, 0.2291], ["As", 0.125, 0.875, 0.2291], ["As", 0.375, 0.625, 0.2291], ["As", 0.625, 0.375, 0.2291], ["As", 0.875, 0.125, 0.2291], ["As", 0.625, 0.875, 0.2291], ["As", 0.875, 0.625, 0.2291], ["Ga", 0.0, 0.25, 0.1833], ["Ga", 0.25, 0.0, 0.1833], ["Ga", 0.0, 0.75, 0.1833], ["Ga", 0.25, 0.5, 0.1833], ["Ga", 0.5, 0.25, 0.1833], ["Ga", 0.75, 0.0, 0.1833], ["Ga", 0.5, 0.75, 0.1833], ["Ga", 0.75, 0.5, 0.1833], ["As", 0.125, 0.125, 0.1374], ["As", 0.375, 0.375, 0.1374], ["As", 0.125, 0.625, 0.1374], ["As", 0.375, 0.875, 0.1374], ["As", 0.625, 0.125, 0.1374], ["As", 0.875, 0.375, 0.1374], ["As", 0.625, 0.625, 0.1374], ["As", 0.875, 0.875, 0.1374], ["Ga", 0.9978, 0.0007, 0.0924], ["Ga", 0.2541, 0.2529, 0.0899], ["Ga", 0.0023, 0.4956, 0.0908], ["Ga", 0.2505, 0.7506, 0.0932], ["Ga", 0.5025, 0.0017, 0.0892], ["Ga", 0.7493, 0.2457, 0.0892], ["Ga", 0.5022, 0.4962, 0.0913], ["Ga", 0.7511, 0.7472, 0.091], ["As", 0.128, 0.3749, 0.0427], ["As", 0.3769, 0.128, 0.0432], ["As", 0.1292, 0.8813, 0.0498], ["As", 0.3728, 0.623, 0.0476], ["As", 0.6227, 0.3717, 0.0423], ["As", 0.8728, 0.1118, 0.0426], ["As", 0.634, 0.8731, 0.042], ["As", 0.8735, 0.6183, 0.0451], ["Ga", 0.0068, 0.2319, 0.9997], ["Ga", 0.2408, 0.0076, 0.9997], ["Ga", 0.0091, 0.7499, 0.0088], ["Ga", 0.2214, 0.5377, 0.0018], ["Ga", 0.505, 0.243, 0.995], ["Ga", 0.7885, 0.9581, 0.9936], ["Ga", 0.477, 0.7675, 0.006], ["Ga", 0.7744, 0.4684, 0.9997], ["Ta", 0.518, 0.3198, 0.7032], ["Ta", 0.9352, 0.5852, 0.6282], ["Hf", 0.8606, 0.4574, 0.8148], ["O", 0.1716, 0.0947, 0.6664], ["O", 0.7388, 0.1981, 0.5894], ["O", 0.0772, 0.2872, 0.5561], ["O", 0.5533, 0.3157, 0.6428], ["O", 0.5567, 0.5857, 0.8665], ["O", 0.8092, 0.8941, 0.5884], ["O", 0.3636, 0.5365, 0.7951], ["O", 0.0265, 0.5037, 0.9253], ["O", 0.0644, 0.9124, 0.8016], ["O", 0.929, 0.9621, 0.6663], ["Hf", 0.1194, 0.114, 0.9148], ["Hf", 0.9804, 0.7377, 0.8164], ["Hf", 0.8872, 0.0435, 0.8319], ["Ta", 0.1934, 0.5277, 0.8017], ["O", 0.0481, 0.7704, 0.5572], ["O", 0.475, 0.561, 0.5126], ["O", 0.2198, 0.2657, 0.9046], ["O", 0.1657, 0.3748, 0.7831], ["O", 0.2082, 0.9667, 0.5687], ["Ta", 0.946, 0.9062, 0.7287], ["O", 0.8594, 0.8642, 0.8409], ["Ta", 0.2079, 0.9974, 0.8041], ["O", 0.4931, 0.9509, 0.9019], ["O", 0.7278, 0.5973, 0.4909], ["O", 0.6741, 0.1513, 0.7744], ["Ta", 0.2988, 0.0587, 0.7009], ["O", 0.2096, 0.5205, 0.862], ["O", 0.2454, 0.3901, 0.627], ["O", 0.3209, 0.3594, 0.4895], ["O", 0.8664, 0.7258, 0.6519], ["O", 0.5943, 0.1569, 0.9575], ["Hf", 0.8795, 0.8526, 0.9077], ["Ta", 0.6182, 0.1616, 0.6273], ["O", 0.9204, 0.7615, 0.7586], ["O", 0.1402, 0.1336, 0.4832], ["O", 0.6405, 0.1341, 0.4877], ["O", 0.5198, 0.3353, 0.7771], ["O", 0.3001, 0.7249, 0.6703], ["Ta", 0.761, 0.8572, 0.6469], ["O", 0.0294, 0.0603, 0.7282], ["O", 0.2262, 0.1271, 0.7631], ["O", 0.2461, 0.9897, 0.9363], ["O", 0.9972, 0.1158, 0.6024], ["Ta", 0.512, 0.4851, 0.8139], ["O", 0.4024, 0.7356, 0.7495], ["O", 0.2872, 0.9239, 0.7435], ["O", 0.1942, 0.0732, 0.8546], ["O", 0.0132, 0.7355, 0.8867], ["Hf", 0.1458, 0.6479, 0.5259], ["Ta", 0.3299, 0.3828, 0.9101], ["O", 0.7724, 0.8764, 0.7094], ["O", 0.4255, 0.6128, 0.6186], ["O", 0.2691, 0.5145, 0.9436], ["O", 0.2645, 0.7577, 0.5073], ["O", 0.5225, 0.1647, 0.8587], ["O", 0.7319, 0.7522, 0.8973], ["O", 0.9825, 0.9948, 0.5193], ["O", 0.0338, 0.2732, 0.702], ["O", 0.6145, 0.5924, 0.7893], ["Ta", 0.9905, 0.1267, 0.6667], ["O", 0.887, 0.49, 0.676], ["O", 0.8322, 0.163, 0.7024], ["O", 0.8185, 0.6278, 0.829], ["O", 0.9029, 0.368, 0.8641], ["O", 0.9095, 0.8438, 0.9739], ["O", 0.6046, 0.7886, 0.6467], ["Ta", 0.6664, 0.6919, 0.8467], ["Ta", 0.6226, 0.2356, 0.8201], ["O", 0.6885, 0.389, 0.8297], ["O", 0.127, 0.6655, 0.9778], ["O", 0.207, 0.5729, 0.721], ["Ta", 0.4366, 0.7948, 0.6397], ["O", 0.1316, 0.6252, 0.4612], ["O", 0.4322, 0.9859, 0.5035], ["O", 0.474, 0.7408, 0.9473], ["O", 0.2858, 0.1741, 0.5556], ["O", 0.8435, 0.9966, 0.7693], ["Hf", 0.2819, 0.5304, 0.6597], ["O", 0.1704, 0.7038, 0.7891], ["O", 0.5815, 0.8182, 0.8192], ["O", 0.3833, 0.198, 0.7041], ["O", 0.542, 0.9633, 0.7446], ["O", 0.0971, 0.8233, 0.7117], ["O", 0.9023, 0.2747, 0.6436], ["Ta", 0.4974, 0.521, 0.5694], ["O", 0.7726, 0.4744, 0.9391], ["O", 0.4333, 0.3956, 0.8627], ["Hf", 0.0763, 0.2337, 0.7626], ["O", 0.9892, 0.2366, 0.934], ["O", 0.6601, 0.5062, 0.5708], ["Hf", 0.375, 0.0117, 0.5598], ["Hf", 0.7003, 0.0433, 0.724], ["O", 0.8983, 0.449, 0.5898], ["Ta", 0.8514, 0.3409, 0.702], ["O", 0.9029, 0.3601, 0.7618], ["Hf", 0.2533, 0.3537, 0.5641], ["Ta", 0.4612, 0.8621, 0.78], ["Ta", 0.2292, 0.7391, 0.7294], ["Hf", 0.9018, 0.2762, 0.5785], ["O", 0.351, 0.9199, 0.8214], ["O", 0.4215, 0.8453, 0.5858], ["O", 0.9758, 0.0097, 0.8911], ["O", 0.4198, 0.329, 0.9545], ["O", 0.388, 0.9462, 0.6661], ["Ta", 0.8108, 0.5235, 0.5344], ["O", 0.437, 0.3748, 0.57], ["O", 0.4139, 0.4463, 0.6941], ["O", 0.8108, 0.3434, 0.5191], ["O", 0.4986, 0.0923, 0.5978], ["O", 0.7546, 0.9757, 0.9339], ["O", 0.2671, 0.7608, 0.8982], ["O", 0.1204, 0.117, 0.9818], ["Hf", 0.1475, 0.6347, 0.9118], ["Ta", 0.9134, 0.8515, 0.5436], ["O", 0.5935, 0.1607, 0.6932], ["O", 0.0939, 0.5894, 0.6339], ["O", 0.0172, 0.5537, 0.8093], ["Ta", 0.3722, 0.8613, 0.9275], ["O", 0.9975, 0.1644, 0.812], ["O", 0.6891, 0.3681, 0.7109], ["Ta", 0.9137, 0.3918, 0.9255], ["O", 0.8574, 0.6551, 0.5715], ["O", 0.2385, 0.5259, 0.5533], ["O", 0.6928, 0.0153, 0.6514], ["O", 0.9705, 0.5361, 0.5087], ["O", 0.8954, 0.3588, 0.9902], ["O", 0.3629, 0.8847, 0.9908], ["Hf", 0.1187, 0.102, 0.5506], ["O", 0.8429, 0.8087, 0.4937], ["O", 0.7445, 0.1305, 0.8564], ["Hf", 0.6176, 0.0708, 0.9059]]}, "definitions": "The barrier for holes is the channel's valence edge less the insulator's, and that for electrons is the insulator's conduction edge less the channel's. By our own rule, the glass's valence edge passes over one filled level for every 20 anions, which in oxides usually puts it 0.2 to 0.7 eV under the highest, and with nitrogen can put it further. Its conduction edge passes over up to as many empty levels that are spread over fewer than ten atoms.", "run_times": ["r²SCAN and HSE06 on the channel's crystal in our DFT code (8 atoms): 46 s on 16 vCPUs (Intel Xeon).", "melt, quench and vibrations of the glass with PET-MAD, 6 runs (99 atoms): 2,014 to 2,420 s each on 4 vCPUs (AMD EPYC).", "r²SCAN relaxation of the glass in our DFT code, 6 runs (99 atoms): 110 to 450 s each on 16 vCPUs (AMD EPYC, Intel Xeon).", "levels of the glass in our DFT code, once with HSE06 and twice with dielectric-dependent PBE0, 6 runs (99 atoms): 310 to 580 s each on 16 vCPUs (AMD EPYC, Intel Xeon).", "melt and quench of the insulator on the channel with PET-MAD, 10 runs (222 atoms): 1,087 to 1,449 s each on 16 vCPUs (AMD EPYC).", "r²SCAN relaxation of the stack in our DFT code, 10 runs (222 atoms): 251 to 593 s each on 16 vCPUs (AMD EPYC, Intel Xeon)."]}